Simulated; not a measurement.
{"formula": "KCu7S4", "space_group": "P1", "property": "effective masses", "method": {"name": "r²SCAN without spin–orbit coupling or phonons, as the bare bands' conductivity masses, averaged over each edge's carriers at 300 K", "program": "The DFT code and BoltzTraP2 26.3.1"}, "notes": ["A carrier's mass is the harmonic mean over directions.", "The distance to the next band is the least at one k-point, among the states within 0.1 eV of the edge.", "The remaining notes are on the crystal's structure and ground state.", "r²SCAN puts Cu's and Ag's filled d levels too high, so such a compound's gap is typically 0.6 to 1.1 eV too narrow, and can close."], "caution": "Some of these results are doubtful; see the notes after them.", "values": {"electron_mass_mₑ": 0.39, "electron_masses_by_direction_mₑ": {"at 21° from the normal to the ab plane": 0.28, "at 21° from [1−10]": 0.41, "at 19° from a": 0.6}, "electron_density_of_states_mass_mₑ": 0.38, "effective_density_of_conduction_states_at_300_K_per_cm3": 5.8e+18, "conduction_bottom_at": "Γ", "distance_to_the_next_conduction_band_eV": 0.98, "hole_mass_mₑ": 1.1, "hole_masses_by_direction_mₑ": {"at 15° from a": 0.73, "at 18° from [11−1]": 0.94, "at 18° from [1−1−1]": 5.2}, "hole_density_of_states_mass_mₑ": 2.5, "effective_density_of_valence_states_at_300_K_per_cm3": 9.8e+19, "valence_top_at": "Γ", "distance_to_the_next_valence_band_eV": 0.01}, "structure": {"cell": {"a": 3.857, "b": 7.337, "c": 7.327, "alpha": 85.09, "beta": 75.29, "gamma": 76.65}, "sites": [["K", "1a", 0, 0, 0], ["Cu", "1a", 0.3147, 0.4423, 0.0702], ["Cu", "1a", 0.2604, 0.928, 0.4939], ["Cu", "1a", 0.4451, 0.5897, 0.6234], ["Cu", "1a", 0.7191, 0.3784, 0.3155], ["Cu", "1a", 0.8452, 0.5816, 0.8636], ["Cu", "1a", 1.0092, 0.6569, 0.3751], ["Cu", "1a", 0.9993, 0.3208, 0.6039], ["S", "1a", 0.2808, 0.1945, 0.319], ["S", "1a", 0.4023, 0.321, 0.7891], ["S", "1a", 0.5675, 0.6652, 0.172], ["S", "1a", 0.7419, 0.8253, 0.6443]], "relaxed_in": "r²SCAN", "starting_structure": "a calculated one from the Materials Project"}, "ground_state": {"method": "r²SCAN", "program": "dft", "energy_above_hull_meV_per_atom": 27, "magnetic_order": "none"}, "notes_on_the_results": {"notes": ["The gap of these bands, 0.70 eV, is well under HSE06's with spin–orbit coupling, 1.45, so a light band's mass is probably too light."], "on_the_method": {"known_error": "These bands' gap is far from HSE06's, which our tests don't cover, and a light band's mass can then be off by a factor of two or more."}}, "run_times": {"this_property": ["r²SCAN single point with band energies, 5 runs (12 atoms, 144 k-points): from 24 s (bands at 166 k-points) to 66 s (bands at 297 k-points) on 16 vCPUs (Intel Xeon), summing to 4.0 min.", "BoltzTraP2, band interpolation and Boltzmann transport (12 atoms, 4 bands, 702 irreducible k-points): 12 s on 4 vCPUs (AMD EPYC).", "Together these used 65 vCPU-minutes."]}}